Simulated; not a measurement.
{"formula": "SrCaRu2Ge2", "space_group": "P4mm", "property": "relaxed structure and formation energy", "method": {"name": "r²SCAN", "program": "dft", "known_error": "On alloys and other crystals with few anions or none in our tests, it missed measured formation enthalpies by 0.05 eV per atom and volumes by 1.5% on average. Its competing phases and elements may have used one too. Put on one zero, their energies agreed within 0.13 meV per atom in nine of ten, but about one magnetic run in fifty ended in another state."}, "notes": ["A learned potential took the relaxation's first steps, and DFT finished it. No distortion of lower symmetry was looked for, except any that an order of spins or orbitals brings, so the crystal may be unstable against one.", "The hull is built from a list of measured and predicted phases of these elements, in the same method. Most of those were relaxed by a learned potential and then loosely by DFT, which in a few left the potential's cell as it was.", "In our tests the cohesive energies of 22 transition metals missed by 0.4 eV per atom on average, and a compound carries its elements' errors in proportion.", "The states at the Fermi level are averaged over about 0.1 eV.", "A label such as Ge1 counts that element's sites, in the structure's order.", "The formation energy is relative to fcc Sr (ferromagnetic in r²SCAN, unlike the real metal; the moments lower that metal by about 8 meV per Sr atom), fcc Ca, hcp Ru and diamond Ge.", "Our list of phases has no other structure of this formula, so none was compared."], "structure": {"cell": {"a": 4.353, "c": 6.946}, "sites": [["Sr", "1a", 0, 0, 0], ["Ca", "1b", 0.5, 0.5, 0.3769], ["Ru", "2c", 0.5, 0, 0.6711], ["Ge", "1a", 0, 0, 0.5011], ["Ge", "1b", 0.5, 0.5, 0.8461]], "relaxed_in": "r²SCAN", "before_relaxation": {"source": "a calculated one from the Open Quantum Materials Database", "space_group": "P4mm", "cell": {"a": 4.378, "c": 6.884}, "sites": [["Sr", "1a", 0, 0, 0], ["Ca", "1b", 0.5, 0.5, 0.367], ["Ru", "2c", 0.5, 0, 0.6673], ["Ge", "1a", 0, 0, 0.4935], ["Ge", "1b", 0.5, 0.5, 0.8478]]}}, "values": {"formation_energy_eV_per_atom": -0.561, "energy_above_hull_meV_per_atom": 4, "cohesive_energy_eV_per_atom": 4.6, "band_gap_eV": 0.0, "states_at_fermi_level_per_eV_per_atom": 0.29, "unenhanced_sommerfeld_coefficient_mJ_per_K2_per_mol_of_atoms": 0.68, "density_g_per_cm3": 5.99, "volume_Å3_per_atom": 21.94, "magnetic_order": "none", "dimensions_of_bonding": 3, "is_polar": true, "nearest_neighbours_Å": {"Ru–Ge": 2.48, "Ca–Ru": 2.99, "Sr–Ru": 3.16}, "neighbours": {"Sr": "4 Ru at 3.16 Å, 6 Ge (4 at 3.26, 1 at 3.47 and 1 at 3.48 Å) and 4 Ca at 4.04 Å", "Ca": "4 Ru at 2.99 Å, 6 Ge (4 at 3.20, 1 at 3.26 and 1 at 3.69 Å) and 4 Sr at 4.04 Å", "Ru": "4 Ge (2 at 2.48 and 2 at 2.49 Å), 2 Ca at 2.99 Å, 4 Ru at 3.08 Å and 2 Sr at 3.16 Å", "Ge1": "4 Ru at 2.48 Å, 4 Ca at 3.20 Å and 2 Sr at 3.47 and 3.48 Å", "Ge2": "4 Ru at 2.49 Å, 4 Sr at 3.26 Å and 2 Ca at 3.26 and 3.69 Å"}, "shortest_distances_of_other_pairs_Å": {"Ge–Ge": 3.9}, "lowest_mixture_of_other_formulas": [{"formula": "CaRuGe", "space_group": "P4/nmm", "share_of_atoms": 0.5, "formation_energy_eV_per_atom": -0.6, "structure_is_from": "OQMD"}, {"formula": "SrRuGe", "space_group": "P4/nmm", "share_of_atoms": 0.5, "formation_energy_eV_per_atom": -0.529, "structure_is_from": "OQMD"}], "energy_above_that_mixture_meV_per_atom": 4}, "notes_on_the_results": {"notes": ["No lower state came from starting with parallel spins.", "It has no gap, as the valence and conduction bands overlap, by at least 0.52 eV."]}, "run_times": {"relaxation_and_ground_state": ["The learned potential PET-MAD, first guess at the structure, which DFT may not use (6 atoms): 12 s on 4 vCPUs (AMD EPYC).", "r²SCAN single point, 5 runs (6 atoms): from 8 s (256 k-points, light settings) to 18 s (640 k-points) on 4 vCPUs (AMD EPYC), summing to 68 s.", "r²SCAN relaxation (6 atoms, 294 k-points, 5 steps): 18 s on 4 vCPUs (AMD EPYC).", "r²SCAN single point with band energies, 2 runs (6 atoms, 384 k-points): 13 s (bands at 11 k-points) and 22 s (bands at 160 k-points) on 4 vCPUs (AMD EPYC).", "r²SCAN single point with band energies (6 atoms, 384 k-points, bands at 513 k-points): 17 s on 16 vCPUs (AMD EPYC).", "Together these used 13 vCPU-minutes."]}}